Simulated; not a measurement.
{"formula": "Ba6AgN2", "space_group": "C2/m", "property": "magnetic ground state among collinear orders", "method": {"name": "r²SCAN+rVV10", "program": "dft", "known_error": "On metals with no moment on V to Ni or in an f shell in our tests, it told rightly whether a magnet has a net moment or is an antiferromagnet in 4 of 7, gave moments to 7 of 18 that have no magnetic order, and made weak magnets' moments several times too large. Its competing phases and elements may have used any of our builds. Put on one zero, their energies agreed within 0.13 meV per atom in nine of ten, but about one magnetic run in fifty ended in another state."}, "caution": "Some of these results are doubtful; see the notes after them.", "structure": {"cell": {"a": 14.727, "b": 5.312, "c": 10.129, "beta": 108.83}, "sites": [["Ba", "4i", 0.0701, 0, 0.7144], ["Ba", "4i", 0.3004, 0, 0.437], ["Ba", "4i", 0.3515, 0, 0.8735], ["Ag", "2a", 0, 0, 0], ["N", "4i", 0.2196, 0, 0.6451]], "relaxed_in": "r²SCAN+rVV10", "starting_structure": "a calculated one from the Alexandria database"}, "values": {"magnetic_order": "ferromagnetic", "kind_of_order_is_decided_in_this_method": false, "net_moment_μB_per_formula_unit": 0.28, "magnetisation_T": 0.009, "spin_polarisation_at_fermi_level_percent": -33, "list_of_orders": [{"order": "parallel spins", "energy_meV_per_magnetic_atom": 0}, {"order": "no moments", "energy_meV_per_magnetic_atom": 17.3}]}, "ground_state": {"method": "r²SCAN+rVV10", "program": "dft", "energy_above_hull_meV_per_atom": 75}, "notes_on_the_results": {"notes": ["By their coarse meshes of k-points, the list's energies can be several meV off.", "The polarisation is averaged over about 0.1 eV, and is negative since it favours the minority spin.", "The magnetic order is undecided, since no order with opposed spins was tried. The values are for parallel spins. The moment lies between the atoms. DFT often gives a metal weak moments that the real one lacks, so this one's may not be real.", "This is the lowest state found from two collinear starts. The list's distances and energies, per Ag, are from rougher runs with fewer k-points, on the structure relaxed from parallel spins. With the two compared states relaxed and with the full k-points, the best other state lies 20 meV per Ag higher. Most of the moment lies outside the spheres of the atoms that count as magnetic, so these energies aren't couplings between those atoms' spins."]}}